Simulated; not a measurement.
{"formula": "Sr3Pt4In4", "space_group": "Immm", "property": "plasma frequency and Fermi velocity", "method": {"name": "r²SCAN", "program": "The DFT code and BoltzTraP2 26.3.1", "known_error": "In our tests on 28 metals, its plasma frequencies missed the measured ones by 13% in the median and were mostly too high, most of all in the magnets Fe and FeSn, at 1.7 and 2.6 times the measured."}, "notes": ["BoltzTraP2 interpolated the bands from 965 irreducible k-points. The sums over the Fermi surface are at 300 K, without spin–orbit coupling. The plasma frequency is Drude's, unscreened. All electrons are taken to have one mean free path λ, which isn't calculated. Correlations that make electrons heavier are left out."], "structure": {"cell": {"a": 4.37, "b": 7.893, "c": 15.084}, "sites": [["Sr", "2a", 0, 0, 0], ["Sr", "4j", 0.5, 0, 0.3843], ["Pt", "4h", 0, 0.2018, 0.5], ["Pt", "4i", 0, 0, 0.2206], ["In", "8l", 0, 0.3021, 0.3264]], "relaxed_in": "r²SCAN", "starting_structure": "a calculated one from the Alexandria database"}, "values": {"plasma_frequency_eV": 3.85, "rms_fermi_velocity_1e5_m_per_s": 5.71, "resistivity_times_mean_free_path_1e-16_ohm_m2": 20.0, "lowest_plasma_frequency_eV": 3.29, "highest_plasma_frequency_eV": 4.37, "resistivity_times_mean_free_path_along_best_axis_1e-16_ohm_m2": 14.8, "resistivity_times_mean_free_path_along_worst_axis_1e-16_ohm_m2": 29.7}, "ground_state": {"method": "r²SCAN", "program": "dft", "energy_above_hull_meV_per_atom": 0, "magnetic_order": "none"}, "notes_on_the_results": {"notes": ["The plasma frequency is 4.37 eV along a, 3.80 along c and 3.29 along b, with a root mean square of 3.85. On their own k-mesh, these sums have 0.41 states per eV and atom at the Fermi level.", "The resistivity times λ is 14.8 × 10⁻¹⁶ Ω m² along a, 20.5 along c and 29.7 along b, with a harmonic mean of 20.0."]}, "run_times": {"this_property": ["r²SCAN single point with band energies, 7 runs (11 atoms, 192 k-points): from 11 s (bands at 60 k-points) to 43 s (bands at 320 k-points) on 16 vCPUs (AMD EPYC), summing to 3.0 min.", "BoltzTraP2, band interpolation and Boltzmann transport, 4 runs (11 atoms, 6 bands): from 4 s (60 irreducible k-points) to 6 s (965 irreducible k-points) on 4 vCPUs (AMD EPYC), summing to 19 s.", "Together these used 50 vCPU-minutes."]}}